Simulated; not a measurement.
{"formula": "LaZn2Al", "space_group": "Cmcm", "property": "optical response and colour of a metal", "method": {"name": "r²SCAN", "program": "dft", "known_error": "In our tests on 21 metals, its reflectance near 633 nm missed the measured one by 4 percentage points in the median, but by 19 to 28 in copper, TiN and AuAl₂, and in an earlier test by 38 in VN."}, "notes": ["The spectrum is that of independent particles, without local fields or spin–orbit coupling. The free electrons' damping isn't calculated, but taken as 0.1 eV. The transitions between bands are smeared by 0.1 eV, and their lifetimes, which would smooth peaks and dips, are left out.", "A reflectance is a flat surface's at normal incidence, and the colour is that of its mirror reflection in daylight. They and ε are means over polarisations. The film is free-standing and has that mean ε, and the sunlight is AM1.5G. The sphere is far smaller than the wavelength, and a value for a range is a mean over photon energy.", "r²SCAN misplaces the f levels of La, so the transitions from or to them are unreliable.", "The lowest plasmon is taken as the first energy at which ε₁ rises through zero with an ε₂ under 2, or under 5 if that zero is sharp. The strongest peak of energy loss can lie far higher. Over 8 eV ε₁ often grazes zero, so the plasmon can be many eV wide, and another zero could have counted. Its energy hasn't been tested against measurement."], "structure": {"cell": {"a": 4.628, "b": 10.737, "c": 6.643}, "sites": [["La", "4c", 0, 0.1015, 0.25], ["Zn", "8f", 0, 0.3842, 0.0605], ["Al", "4c", 0, 0.8014, 0.25]], "relaxed_in": "r²SCAN", "starting_structure": "a calculated one from the Alexandria database"}, "values": {"unscreened_plasma_energy_of_free_electrons_eV": 3.07, "least_unscreened_plasma_energy_over_polarisations_eV": 2.78, "polarisation_of_plasmon_and_onset": "along c", "lowest_plasmon_eV": 12.81, "interband_onset_eV": null, "reflectance_percent": {"450 nm": 64, "550 nm": 62, "633 nm": 62, "650 nm": 62}, "permittivity_at_633_nm": {"ε1": -2.2, "ε2": 31}, "interband_ε2": {"0.5 eV": 28, "0.75 eV": 39, "1 eV": 48, "1.25 eV": 39, "1.5 eV": 39, "2 eV": 31, "3 eV": 15, "5 eV": 6.6}, "plasmonic_quality_−ε1/ε2_at_633_nm": 0.07, "colour_CIELAB": {"L*": 83, "a*": 0, "b*": -1, "C*": 1}, "sunlight_absorbed_by_an_opaque_piece_percent": 38, "daylight_through_a_10_nm_film_percent": 15, "width_of_hyperbolic_range_eV": 0.0, "absorption_of_a_small_sphere_in_water_um2_per_um3": {"400 to 700 nm": 12, "700 to 1350 nm": 3.4}, "mean_interband_ε2_from_800_to_2500_nm": 40}, "ground_state": {"method": "r²SCAN", "program": "dft", "energy_above_hull_meV_per_atom": 37, "magnetic_order": "none"}, "notes_on_the_results": {"notes": ["The free electrons' plasma energy is 3.07 eV (3.1 along a, 2.8 along b and 3.3 along c). The plasmon is given for light polarised along c, where the crystal conducts best. That polarisation's ε₁ first rises through zero at 0.40 eV, but with an ε₂ of 39 that is too damped to count as a plasmon. The lowest zero that is sharp, or has little loss, is the plasmon at 12.81 eV.", "Up to 8 eV, the mean ε₂ of the transitions between bands has a local peak of 49 at 1.0 eV. For light polarised along c, the ε₂ of the transitions between bands is already over 1 at 0.3 eV, the lowest energy that is looked at, so no onset is given. A clear window, in which it stays under 1 just above the plasmon, is looked for only where the plasmon lies under 5 eV.", "At 633 nm, by axis, ε is 5.1 + 30i along a, −3.4 + 34i along b and −8.4 + 31i along c. Depending on the polarisation, it reflects 58% along a, 63% along b and 66% along c, a contrast of 8 points.", "The absorption of a small sphere of it in water has no strong, clear peak between 0.5 and 5 eV, but rises to 77 μm² per μm³ by 5 eV. The sphere's plasmon needs ε₁ near −3.5 and a small ε₂.", "From 1.35 eV to 2.37 eV, ε₁ is negative for one polarisation and positive for another, and that is the widest of several such stretches. But to count as hyperbolic it has to be larger in size than ε₂ in both, and no such range is 0.05 eV wide. Within that stretch it comes nearest at 1.91 eV, where ε is 6.8 + 29i along a, −2.5 + 34i along b and −7.2 + 32i along c."]}, "run_times": {"this_property": ["r²SCAN single point with independent-particle optics (8 atoms, 384 k-points, 111 bands, k·p interpolation between the k-points): 89 s on 4 vCPUs (AMD EPYC)."]}}